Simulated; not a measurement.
{"formula": "AgAu2", "space_group": "I4_1/amd", "property": "Mössbauer parameters", "of": {"nucleus": "197Au"}, "method": {"name": "r²SCAN", "program": "dft", "known_error": "Those of linear gold(I) were 11 to 38% too small, and those of square-planar gold(III) up to 1.9 mm/s off, most of all where the measured one is near zero."}, "notes": ["Spin–orbit coupling is left out, which can move the gradients at and beside Au. In our tests it moved some heavy elements' by next to nothing, and Bi's in Bi₂Se₃ by over half."], "caution": "Some of these results are doubtful; see the notes after them.", "structure": {"origin_choice": 2, "cell": {"a": 4.125, "c": 24.537}, "sites": [["Ag", "8e", 0, 0.25, 0.2914], ["Au", "8e", 0, 0.25, 0.1245], ["Au", "8e", 0, 0.25, 0.7915]], "relaxed_in": "r²SCAN", "starting_structure": "a calculated one from the Alexandria database"}, "values": {"sites": {"Au1": {"isomer_shift_mm_per_s": null, "quadrupole_splitting_mm_per_s": -0.45, "Vzz_1e21_V_per_m2": -4.29, "asymmetry": 0.03, "Vzz_axis": "at right angles to c"}, "Au2": {"isomer_shift_mm_per_s": null, "quadrupole_splitting_mm_per_s": 0.47, "Vzz_1e21_V_per_m2": 4.08, "asymmetry": 0.69, "Vzz_axis": "at right angles to c"}}}, "ground_state": {"method": "r²SCAN", "program": "dft", "energy_above_hull_meV_per_atom": 1, "magnetic_order": "none"}, "notes_on_the_results": {"notes": ["The parameters are for atoms at rest. Velocities are for the γ ray of 77.3 keV. The splitting has the sign of eQVzz, for the ground level's tabulated quadrupole moment Q of +547 mb (Stone, IAEA, INDC(NDS)-0833, 2021). A site's number counts its element's sites in the structure's order.", "At Au1 the isomer shift comes out as −0.05 mm/s.", "At Au1, a coarser mesh of k-points changes the quadrupole splitting by 0.03 mm/s.", "At Au2 the isomer shift comes out as +0.19 mm/s.", "By Löwdin's projections in the DFT code, Au1's d orbitals hold 9.79 electrons, and dxy + dx²−y² − (dxz + dyz)/2 − dz² is +0.01, with z along the axis of Vzz; Au2's d orbitals hold 9.79 electrons, and dxy + dx²−y² − (dxz + dyz)/2 − dz² is −0.01, with z along the axis of Vzz. These counts move charge from anions to cations, so they compare only between sites with like neighbours, and to about 0.03 electron. A positive imbalance makes Vzz more positive, but uneven p orbitals, which aren't counted, often outweigh it.", "The isomer shift is against a source in Pt, from the density at the nucleus by a straight line that is fitted to the measured shifts of 12 sites. It misses those by nearly a fifth of their range, so the shift isn't given as a value."]}, "run_times": {"this_property": ["r²SCAN single point with electric field gradients (12 atoms, 1,024 k-points): 42 s on 4 vCPUs (Intel Xeon).", "r²SCAN single point with electric field gradients on a coarser k-mesh as a check (12 atoms, 576 k-points): 39 s on 4 vCPUs (Intel Xeon).", "r²SCAN single point (12 atoms, 576 k-points): 51 s on 4 vCPUs (Intel Xeon).", "Together these used 8.8 vCPU-minutes."]}}